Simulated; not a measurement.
{"formula": "MgAl10O16", "space_group": "R3m", "property": "dielectric response", "method": {"name": "r²SCAN perturbation theory, at 0 K", "program": "dft", "known_error": "In our tests against measurements, in r²SCAN, electronic permittivities of main-group and closed-shell compounds were typically 4% too high (65 crystals), and static ones under 20 were 4% off (85, mostly measured at room temperature)."}, "notes": ["But for a few atoms, the crystal's cell is nearly 2 copies of a smaller one. The smaller cell's bands and phonon branches are folded into this one's zone, so a gap may be direct, or a state or mode lie at Γ, only by that folding.", "The indices and the reflectance, at normal incidence, hold well below the gap and above the vibrations, and the polarisability is by Clausius and Mossotti's relation. A single permittivity is a mean over directions, and the single index and the reflectance follow from the mean electronic permittivity. The principal indices are listed lowest first, and the birefringence is their spread.", "Tensors have x along a and y in the plane of a and b, and a Born tensor is that of the atom at its site's listed position, with a row for each direction of the field. An element's sites are numbered in the structure's order.", "The listed frequencies are harmonic, at Γ and transverse, with each degenerate set given once. Stability away from Γ wasn't calculated.", "The static permittivity is for a cell that keeps its shape, so it leaves out any part from a piezoelectric strain.", "The remaining notes are on the crystal's structure and ground state.", "The gap in r²SCAN is typically 20 to 30% too narrow, by our tests."], "structure": {"cell": {"a": 5.659, "c": 27.115}, "sites": [["Mg", "3a", 0, 0, 0.0002], ["Al", "3a", 0, 0, 0.1186], ["Al", "3a", 0, 0, 0.3121], ["Al", "3a", 0, 0, 0.5], ["Al", "3a", 0, 0, 0.6207], ["Al", "9b", 0.1613, 0.8387, 0.8894], ["Al", "9b", 0.168, 0.832, 0.3964], ["O", "3a", 0, 0, 0.1873], ["O", "3a", 0, 0, 0.4343], ["O", "3a", 0, 0, 0.6873], ["O", "3a", 0, 0, 0.9275], ["O", "9b", 0.1542, 0.8458, 0.2675], ["O", "9b", 0.1654, 0.8346, 0.7625], ["O", "9b", 0.1659, 0.8341, 0.5236], ["O", "9b", 0.1871, 0.8129, 0.0214]], "relaxed_in": "r²SCAN", "starting_structure": "a calculated one from the Materials Project"}, "values": {"static_permittivity": 8.36, "electronic_permittivity": 2.96, "ionic_permittivity": 5.4, "refractive_index": 1.72, "principal_refractive_indices": [1.712, 1.723, 1.723], "birefringence": 0.012, "reflectance_below_the_gap": 0.07, "electronic_polarisability_Å3_per_formula_unit": 23.6, "static_permittivity_tensor": [[8.31, 0, 0], [0, 8.31, 0], [0, 0, 8.46]], "electronic_permittivity_tensor": [[2.97, 0, 0], [0, 2.97, 0], [0, 0, 2.93]], "born_charges_e": [{"site": "Mg", "mean": 2.04, "tensor": [[2.01, 0, 0], [0, 2.01, 0], [0, 0, 2.09]]}, {"site": "Al1", "mean": 2.79, "tensor": [[2.67, 0, 0], [0, 2.67, 0], [0, 0, 3.03]]}, {"site": "Al2", "mean": 2.83, "tensor": [[2.68, 0, 0], [0, 2.68, 0], [0, 0, 3.13]]}, {"site": "Al3", "mean": 2.75, "tensor": [[2.63, 0, 0], [0, 2.63, 0], [0, 0, 3.01]]}, {"site": "Al4", "mean": 2.9, "tensor": [[2.86, 0, 0], [0, 2.86, 0], [0, 0, 2.97]]}, {"site": "Al5", "mean": 2.91, "tensor": [[3.06, 0, 0.03], [0, 3.06, -0.02], [0.06, -0.04, 2.6]]}, {"site": "Al6", "mean": 2.9, "tensor": [[3.06, -0.07, 0.05], [-0.07, 2.98, -0.03], [0.01, -0.01, 2.65]]}, {"site": "O1", "mean": -1.99, "tensor": [[-1.85, 0, 0], [0, -1.85, 0], [0, 0, -2.27]]}, {"site": "O2", "mean": -1.97, "tensor": [[-1.81, 0, 0], [0, -1.81, 0], [0, 0, -2.28]]}, {"site": "O3", "mean": -1.99, "tensor": [[-1.88, 0, 0], [0, -1.88, 0], [0, 0, -2.21]]}, {"site": "O4", "mean": -1.9, "tensor": [[-1.95, 0, 0], [0, -1.95, 0], [0, 0, -1.81]]}, {"site": "O5", "mean": -1.98, "tensor": [[-2.12, 0.17, -0.05], [0.17, -1.92, 0.03], [-0.05, 0.03, -1.91]]}, {"site": "O6", "mean": -1.88, "tensor": [[-1.98, 0, -0.33], [0, -1.98, 0.19], [-0.34, 0.2, -1.67]]}, {"site": "O7", "mean": -1.87, "tensor": [[-1.98, 0.02, -0.33], [0.02, -1.95, 0.19], [-0.33, 0.19, -1.67]]}, {"site": "O8", "mean": -1.89, "tensor": [[-1.89, 0, 0.04], [0, -1.89, -0.02], [0.01, -0.01, -1.89]]}], "infrared_active_frequencies_cm-1": [143, 225, 254, 259, 279, 304, 308, 317, 326, 341, 342, 363, 366, 394, 406, 423, 436, 453, 463, 476, 489, 521, 531, 534, 553, 574, 587, 591, 603, 618, 621, 624, 649, 655, 666, 671, 678, 704, 743, 771, 772, 780, 813, 818, 873, 894], "permittivity_that_each_adds": [0.0, 0.01, 0.09, 0.01, 0.19, 0.17, 0.4, 0.05, 0.0, 0.01, 0.01, 0.03, 0.0, 0.15, 0.16, 0.16, 0.35, 0.02, 0.52, 0.15, 1.01, 0.01, 0.35, 0.32, 0.05, 0.02, 0.01, 0.01, 0.09, 0.16, 0.04, 0.11, 0.15, 0.11, 0.02, 0.0, 0.14, 0.08, 0.0, 0.11, 0.0, 0.01, 0.09, 0.0, 0.01, 0.01], "other_optical_frequencies_cm-1": [233, 274, 341, 391, 552, 564], "highest_polar_longitudinal_frequency_cm-1": 927}, "measured": ["Measured on MgAl10O16 (spinel, Fd-3m): refractive index 1.729 (at 589 nm, synthetic).", "Measured on MgAl10O16 (spinel, Fd-3m): refractive index 1.729 (at 589 nm, synthetic, MgO.5Al2O3)."], "ground_state": {"method": "r²SCAN", "program": "dft", "energy_above_hull_meV_per_atom": 30, "magnetic_order": "none"}, "notes_on_the_results": {"notes": ["Of the 5.40 that the ions add to the mean permittivity, 1.01 comes from the vibration at 489 cm⁻¹ (kinetic energy 61% O and 37% Al) and 0.52 from that at 463 cm⁻¹ (60% O and 36% Al). The lowest vibration that adds 0.1 or more is at 279 cm⁻¹ (46% Al, 43% O and 11% Mg), and adds 0.19. The polar vibrations' mean frequency, weighted by what each adds and taken over inverse squares, is 437 cm⁻¹.", "The lowest optical vibration's kinetic energy is 52% Al and 45% O, and the highest one's 79% O and 20% Al."]}, "run_times": {"this_property": ["r²SCAN DFPT Γ-point phonons, permittivity and Born charges with their ground state (27 atoms, 32 k-points, 32-point k-mesh for the density and further k-points of its own for the field's response): 24 s on 16 vCPUs (AMD EPYC)."]}}